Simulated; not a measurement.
{"formula": "CaZrO3", "space_group": "Pbam", "property": "spin–orbit splittings at the band edges", "method": {"name": "r²SCAN with spin–orbit coupling", "program": "dft", "known_error": "In our tests on 11 semiconductors with no atom heavier than tellurium, r²SCAN's split-off energies were typically 5% under the measured ones (in Carrier and Wei, arXiv:cond-mat/0403409), while its gaps are usually too narrow, and its spin splittings have had only one test against measurement (Sakano et al., arXiv:1205.3005)."}, "notes": ["The bands, and so the gap, were made self-consistent with spin–orbit coupling, with no atom moved.", "The crystal has an inversion, which with time reversal keeps every level twofold, so no band's spins are split.", "The remaining notes are on the crystal's structure and ground state.", "The gap in r²SCAN is typically 20 to 30% too narrow, by our tests."], "values": {"r²SCAN_gap_without_the_coupling_eV": 4.3, "r²SCAN_gap_with_the_coupling_eV": 4.3, "valence_top_at": "Γ", "conduction_bottom_at": "Γ", "valence_spin_splitting_meV": 0, "valence_spin_splitting_coefficient_α_eV_Å": 0, "conduction_spin_splitting_meV": 0, "conduction_spin_splitting_coefficient_α_eV_Å": 0}, "structure": {"cell": {"a": 5.755, "b": 11.332, "c": 8.026}, "sites": [["Ca", "4g", 0.2119, 0.1371, 0], ["Ca", "4h", 0.2447, 0.1119, 0.5], ["Zr", "8i", 0.2421, 0.3746, 0.2502], ["O", "4e", 0, 0, 0.3108], ["O", "4f", 0, 0.5, 0.32], ["O", "4g", 0.2316, 0.932, 0], ["O", "4h", 0.2462, 0.8166, 0.5], ["O", "8i", 0.0233, 0.7413, 0.1851]], "relaxed_in": "r²SCAN", "starting_structure": "a calculated one from the Alexandria database"}, "ground_state": {"method": "r²SCAN", "program": "dft", "energy_above_hull_meV_per_atom": 27, "magnetic_order": "none"}, "notes_on_the_results": {"notes": ["Without the coupling, neither edge is a threefold level that lies clear of the other bands, so no split-off energy is given.", "The remaining notes are on the crystal's structure and ground state.", "The crystal lies 27 meV per atom above another structure of this formula, a measured one (COD 1532747) in space group Pnma."]}, "run_times": {"this_property": ["r²SCAN+SOC single point with band energies (40 atoms, 16 k-points, with a search for the band edges over many further k-points): 74 s on 16 vCPUs (Intel Xeon)."]}}